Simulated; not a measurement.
{"formula": "Mg3Bi2", "space_group": "P-3m1", "property": "point defect", "of": {"defect": "Te on Bi's site"}, "method": {"name": "HSE06 supercell at one k-point, with the atoms held where r²SCAN+rVV10 left them after a search in PBEsol, and corrected for its size", "program": "VASP 6.6.1, with our DFT code for the band gap and the permittivities, and pydefect 0.10.1 for the correction"}, "notes": ["Only the nearest neighbours are listed, so longer bonds may be left out.", "A shallow level's depth isn't the hybrid's own, since the model takes its mass and permittivity from the study in r²SCAN.", "The remaining notes are on the crystal's structure and ground state.", "Without spin–orbit coupling, the gap in r²SCAN+rVV10 of a compound of Pb, Bi or Po can be far wider than the real one, as it is in PbTe and Bi₂Te₃.", "With spin–orbit coupling a gap in r²SCAN+rVV10 is usually too narrow, so it needn't be nearer the real one than the gap without."], "caution": "Some of these results are doubtful; see the notes after them.", "values": {"host_band_gap_eV": 0.24, "stable_charges": [1, 0], "transition_levels": [{"charges": "+1/0", "above_valence_band_eV": 0.24, "below_conduction_band_eV": 0.0, "kind": "shallow donor"}]}, "structure": {"cell": {"a": 4.647, "c": 7.373}, "sites": [["Mg", "1a", 0, 0, 0], ["Mg", "2d", "1/3", "2/3", 0.3711], ["Bi", "2d", "1/3", "2/3", 0.7773]], "relaxed_in": "r²SCAN+rVV10", "starting_structure": "a calculated one from the Materials Project"}, "ground_state": {"method": "r²SCAN+rVV10", "program": "our DFT code", "energy_above_hull_meV_per_atom": 0, "magnetic_order": "none"}, "notes_on_the_results": {"notes": ["Charges from +1 to −1 were calculated, in a supercell of 50 atoms whose images lie 10.9 Å apart. There, at one mean-value k-point, away from Γ, VASP relaxed ten defect structures with PBEsol, and then, with r²SCAN+rVV10, the best at each charge that the defect held. A relaxation stops, often at its first step in the second functional, once it is predicted to gain under 4 meV more in the first or 8 meV in the second, and that gain is counted. One that runs out of steps may have up to 50 meV left. The size correction (after Kumagai and Oba) uses a static permittivity of 27 to 31 by axis, from our DFT code's perturbation theory with r²SCAN. That functional gives this crystal a direct gap of only 0.47 eV, so the permittivity is a rough one, from a coarse k-mesh that avoids the points of high symmetry.", "VASP then ran HSE06 on two of the defect's structures and on the perfect cell, with the atoms held. Those are the states that were stable in r²SCAN or might become so, and the hybrid hasn't tested any other charge. The valence-band top is the perfect cell's highest level, moved by r²SCAN's step from its k-point to the true top, and the gap of 0.2 eV is HSE06's by our DFT code. Spin–orbit coupling is left out, and may narrow that gap by up to about 1 eV.", "As the Fermi level rises through the gap, the defect's charge goes from +1 to 0. (+1/0) is shallow: no deeper state of its electron was found, and a hydrogen-like model with a calculated band mass of 0.18 free-electron masses binds it by under 0.01 eV. No negative state was found to be stable in the gap.", "Counting from the valence-band top, the study from r²SCAN+rVV10's energies, in the same gap, has (+1/0) shallow, under 0.01 eV from the conduction-band bottom by a hydrogen-like model.", "At a charge of +1, it has 7 Mg at 2.87 to 3.37 Å, where Bi had 7 Mg at 2.90 to 3.15 Å.", "In HSE06 some of the charge is in a band at a charge of 0, so that state is left out.", "At a charge of −1 the extra electrons spread widely from each of the search's usual starting structures that settled in PBEsol, whose conduction band lies too low. So four distorted starting structures were relaxed again at a k-point where that band lies 0.52 eV higher. None gave a settled structure with those electrons localised in the gap. A DX centre isn't ruled out.", "These further numbers aren't settled. A state at a charge of 0 isn't counted, since some of the charge is in a band. If it is counted, then by HSE06's own states, at +1 and 0, (+1/0) lies 0.03 eV inside the conduction band. The energy of so spread an electron depends on the cell. At its one k-point, the perfect crystal's lowest empty level lies 0.23 eV above the conduction-band bottom, and the electron gains up to 0.09 eV by exchange with itself.", "The remaining notes are on the crystal's structure and ground state.", "Spin–orbit coupling takes the ground state's density of states at the Fermi level from 0.00 to 0.03 per eV per atom."], "on_the_method": {"known_error": "Twenty donors' levels were 0.13 eV from measured ones on average, but the eight deeper than 0.1 eV were 0.3 off and the worst 1.2."}}, "run_times": {"this_property": ["Our DFT code, r²SCAN single point, 2 runs (5 atoms): 4 s (75 k-points) and 11 s (320 k-points) on 4 vCPUs (Intel Xeon).", "Our DFT code, r²SCAN single point with band energies, 4 runs (5 atoms, 240 k-points): from 4 s (bands at 4 k-points) to 10 s (bands at 118 k-points) on 4 vCPUs, summing to 24 s.", "Our DFT code, HSE06 single point with band energies, 4 runs (5 atoms, 144 k-points): from 16 s (bands at 2 k-points) to 49 s (bands at 4 k-points) on 16 vCPUs, summing to 2.3 min.", "Our DFT code, r²SCAN single point with band energies (5 atoms, 196 k-points, bands at 4 k-points): 6 s on 4 vCPUs (Intel Xeon).", "Our DFT code, r²SCAN DFPT permittivity and Born charges with their ground state (5 atoms, 75 k-points): 2.3 min on 4 vCPUs (Intel Xeon).", "Our DFT code, r²SCAN DFPT Γ-point phonons with their ground state (5 atoms, 75 k-points): 4.1 min on 4 vCPUs (Intel Xeon).", "pydefect, finite-size charge corrections, 10 runs: 2 to 3 s each on 4 vCPUs (AMD EPYC), summing to 23 s.", "Its runs, timed or not, include those on the perfect crystal, and the semilocal search for the defect's structures."]}}